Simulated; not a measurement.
{"formula": "HfZr4Co5", "space_group": "P4/mmm", "property": "electric field gradients and quadrupole couplings", "method": {"name": "r²SCAN", "program": "dft", "known_error": "In our tests on 74 crystals, none a known magnet or with a U, 83 quadrupole couplings lay typically 10% from the measured ones, but small ones can be far off, and in four salts with nearly degenerate d orbitals Fe's Mössbauer splittings were mostly 1.6 to 3 times too large."}, "notes": ["The gradients are for atoms at rest. Vzz is the tensor's principal value of largest size. A coupling is the size of eQVzz/h, for the isotope's tabulated quadrupole moment Q (Stone, IAEA, INDC(NDS)-0833, 2021). A site's number counts its element's sites in the structure's order.", "Spin–orbit coupling is left out, which can move the gradients at and beside Hf. In our tests it moved some heavy elements' by next to nothing, and Bi's in Bi₂Se₃ by over half.", "The gradients are those of the magnetic state, whose order, uneven filling of the orbitals or slight distortion can give a site a gradient or an asymmetry that the structure's symmetry forbids. Where it makes a site's atoms differ, the largest is given. An NQR line leaves out the hyperfine field of that order, which would split it.", "The remaining notes are on the crystal's structure and ground state.", "r²SCAN puts the magnetic metals Cr, Fe and Co too low in energy beside many of their compounds, so one that has been made can seem unstable, most of all where that element is among its competing phases.", "r²SCAN can give a metal moments that are too large, or that the real one lacks, and can choose the wrong order."], "caution": "Some of these results are doubtful; see the notes after them.", "structure": {"cell": {"a": 3.201, "c": 15.995}, "sites": [["Hf", "1a", 0, 0, 0], ["Zr", "2g", 0, 0, 0.1989], ["Zr", "2g", 0, 0, 0.3997], ["Co", "1d", 0.5, 0.5, 0.5], ["Co", "2h", 0.5, 0.5, 0.0973], ["Co", "2h", 0.5, 0.5, 0.2989]], "relaxed_in": "r²SCAN", "starting_structure": "a calculated one from the Alexandria database"}, "values": {"sites": {"Hf": {"Vzz_1e21_V_per_m2": 1.6, "asymmetry": 0.0, "isotope": "177Hf", "quadrupole_coupling_size_MHz": 130, "highest_NQR_line_MHz": 27.9}, "Zr1": {"Vzz_1e21_V_per_m2": -0.23, "asymmetry": 0.0, "isotope": "91Zr", "quadrupole_coupling_size_MHz": 0.991, "highest_NQR_line_MHz": 0.297}, "Zr2": {"Vzz_1e21_V_per_m2": null}, "Co1": {"Vzz_1e21_V_per_m2": 0.06, "asymmetry": 0.0, "Vzz_axis": "along c", "isotope": "59Co", "quadrupole_coupling_size_MHz": 0.639, "highest_NQR_line_MHz": 0.137}, "Co2": {"Vzz_1e21_V_per_m2": -0.28, "asymmetry": 0.0, "Vzz_axis": "along c", "isotope": "59Co", "quadrupole_coupling_size_MHz": 2.82, "highest_NQR_line_MHz": 0.603}, "Co3": {"Vzz_1e21_V_per_m2": 0.15, "asymmetry": 0.0, "Vzz_axis": "along c", "isotope": "59Co", "quadrupole_coupling_size_MHz": 1.55, "highest_NQR_line_MHz": 0.331}}}, "ground_state": {"method": "r²SCAN", "program": "dft", "energy_above_hull_meV_per_atom": 1, "magnetic_order": "ferromagnetic"}, "notes_on_the_results": {"notes": ["In 10²¹ V/m², Vzz comes out as −0.16 (asymmetry 0.00) at Zr2. That isn't given as a value, since it changes much with the k-points.", "At Co1, a coarser mesh of k-points changes the gradient by 35%.", "At Co3, a coarser mesh of k-points changes the gradient by 8%.", "By Löwdin's projections, Co1's d orbitals hold 7.76 electrons, and dxy + dx²−y² − (dxz + dyz)/2 − dz² is 0.00, with z along the axis of Vzz; Co2's d orbitals hold 7.76 electrons, and dxy + dx²−y² − (dxz + dyz)/2 − dz² is 0.00, with z along the axis of Vzz; Co3's d orbitals hold 7.76 electrons, and dxy + dx²−y² − (dxz + dyz)/2 − dz² is 0.00, with z along the axis of Vzz. These counts move charge from anions to cations, so they compare only between sites with like neighbours, and to about 0.03 electron. A positive imbalance makes Vzz more positive, but uneven p orbitals, which aren't counted, often outweigh it.", "At Hf and Zr1, a coarser mesh of k-points may change the gradient by up to a quarter, or by 0.04 × 10²¹ V/m² where it is small."]}, "run_times": {"this_property": ["r²SCAN single point with electric field gradients, 2 runs (10 atoms, spin-polarised): 37 s (1,176 k-points) and 69 s (2,400 k-points) on 16 vCPUs (AMD EPYC).", "r²SCAN single point (10 atoms, 512 k-points, spin-polarised): 86 s on 4 vCPUs (AMD EPYC).", "Together these used 34 vCPU-minutes."]}}